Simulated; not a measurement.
{"property": "hyperfine couplings of a paramagnetic defect, as ESR and ENDOR would see them", "host": "Hf₀.₅Zr₀.₅O₂ in hafnia's polar orthorhombic form, with Hf and Zr in alternate (001) planes", "formula": "HfZrO4", "defect": "Y on a site of Zr next to Y on a site of Zr", "symbol": "Y_Zr–Y_Zr", "charge": -1, "spin_S": "1/2", "method": "Every coupling is calculated by DFT, and not measured, in the plane-wave PAW program VASP 6.6.1 (a patched build), with the tensors as in Szász, Hornos, Marsman and Gali (Phys. Rev. B 88, 075202). Each is under its method's name: the screened hybrid HSE06; DD-PBE0, an unscreened hybrid with a share of 1/ε∞ = 0.205 of exact exchange (with ε∞ from r²SCAN in our DFT code); the meta-GGA r²SCAN; or the GGA PBEsol. With less exact exchange a trapped carrier tends to spread further. The cell has 144 sites, on r²SCAN's lattice from our DFT code, with the Γ point alone, a cutoff of 400 eV and the PAW files Hf_sv, O, Y_sv and Zr_sv_GW. The starting structure and the spin came from an earlier search over sites, shapes and spins, in r²SCAN and HSE06 in our DFT code. HSE06 relaxed it at that spin, aiming at forces under 0.05 eV/Å. Each method was then made self-consistent at that one structure and spin, from HSE06's orbitals. The contact term includes VASP's perturbative term for the core's polarisation at O, which VASP finds with a GGA's potential in every method. It leaves out the frozen core's polarisation at Hf, Y and Zr. No quadrupole coupling is given for Hf, as the field gradient there depends too much on the PAW file or on spin–orbit coupling. The calculation is scalar-relativistic, with no spin–orbit coupling, and so has no g shift and no orbital term. It has no vibrations either. Nuclear spins, moments and abundances are from EasySpin's table, after Stone (IAEA INDC(NDS)-0658 and 0650).", "lab_check": "For nuclei other than transition-metal guests' own, the method passed its check against 73 measured couplings of 45 centres: HSE06's median error in a coupling's size was 7%, with 65 within 30%. DD-PBE0's was 7%, r²SCAN's 10% and PBEsol's 19%. HSE06's median error in 16 measured quadrupole couplings' sizes was 8%, and 58 of 71 centres had the point group of their source's model. Signs weren't checked, and many of the measured values were read from abstracts or from others' tables. Another 8 measured centres have no finished calculation.", "known_error": "In tests in HSE06 on a few centres, the largest coupling of the atom with the most spin changed by up to 7% in a cell twice as large (5 centres, in SiC, AlN, Si₃N₄ and HfO₂), by up to 3% with a higher cutoff and finer grids (9 centres), and by under 1% when relaxed further (10). In the first two of those tests, weaker couplings changed by up to 11% and 6%. All of those were at the Γ point. For five more centres in smaller cells of InGaZnO₄, In₂O₃ and ZnO, three of them at a mean-value point, the higher cutoff and finer grids changed none by over 4%. In narrower gaps the spin reaches further, and the errors are larger: for Se⁺ in Si, in PBEsol, 512 sites on a mesh changed the nearest Si's coupling by about 20%, and a weaker one by over a factor of two. Each PAW file was tested on a few small radicals or free ions, against all-electron X2C in PySCF in the same functional, with the coupling's operator by our own code. Each isotope below has VASP's error in a for the worst test with s-like spin, and for the worst with pure p or d spin, whose a comes from polarisation alone, where there was such a test. Those errors are percentages of the all-electron HSE06 value, and a positive one lies on the side away from zero. With p or d spin, much of r²SCAN's and PBEsol's difference from HSE06 in a is this error in the core's treatment, so b and the atoms' spins compare the functionals more fairly. The field gradients weren't tested in that way. Quadrupole couplings of B, Zn, Ga, Ge and In may be somewhat off. Searching 61 defects again, with three times the random moves, found a lower state at 7 of their 183 stable charges (4%).", "definitions": "Couplings are for H = S·A·I, with the state's whole spin S, and include the sign of the isotope's magnetic moment. The isotropic part a is the contact term. The axial part b is half of the dipolar principal value of largest size, so an axial tensor has a + 2b along its axis and a − b across it. At g = 2, 28.0 MHz splits a line by 1 mT. Vzz is the electric field gradient's principal value of largest size, and η is |Vxx − Vyy|/|Vzz|. In the methods other than HSE06, b and Vzz are from the principal values whose axes lie nearest to HSE06's. An atom's spin is the net spin, in electrons, of all the space that is nearer to it than to any other atom, so a vacancy's is shared among its neighbours. The parts by angular momentum are those within its PAW sphere, which misses much of a diffuse orbital and can take in some of a neighbour's. Places are in Å from the defect's middle. They and the axes are in the Cartesian frame of the primitive cell below. A small v is a vacancy.", "notes": ["In the search this charge was never the lowest, at any Fermi level in the gap, so it would be seen only out of equilibrium, as after light or irradiation.", "A small a of Zr is rough, and wasn't used in finding the point group. The couplings were calculated with VASP's fine grid doubled. "], "structure_in_HSE06": {"in_words": "One Y lies on a 7-fold site of Zr, with 7 O at 2.16 to 2.35 Å. One Y lies on a 7-fold site of Zr, with 8 O at 2.15 to 3.05 Å. Those two atoms are 3.57 Å apart.", "atoms_as_element_x_y_z_spin": ["Y -1.32 -1.20 0.03 0.00", "Y 1.32 1.20 -0.03 0.00", "O 2.18 3.00 -0.82 0.00", "O -0.47 -3.02 -0.77 0.00", "O 2.73 0.13 1.32 0.00", "O 0.21 -0.19 -1.37 0.00", "O 0.08 -0.12 1.40 0.01", "O -0.55 2.24 -0.81 0.01", "O -3.20 -2.23 -0.79 0.00", "O -1.98 -2.21 1.98 0.00", "O -2.50 0.26 -1.31 0.00", "O 2.93 0.11 -1.32 0.00", "O -2.65 0.21 1.35 0.00", "O 0.52 2.36 1.91 0.69", "O -1.81 2.83 1.82 0.23"]}, "spin_on_all_atoms_by_element": {"HSE06": {"Hf": -0.03, "O": 1.04, "Y": 0.0, "Zr": -0.01}, "DD-PBE0": {"Hf": -0.03, "O": 1.04, "Y": 0.0, "Zr": -0.01}, "r²SCAN": {"Hf": -0.03, "O": 1.04, "Y": 0.0, "Zr": -0.01}, "PBEsol": {"Hf": -0.02, "O": 1.03, "Y": 0.0, "Zr": -0.01}}, "isotopes": {"⁸⁹Y": {"I": "1/2", "γ/2π_MHz/T": -2.095, "natural_abundance_percent": 100.0, "tests_on_radicals": {"with pure d spin": "none", "with s-like spin": {"all_electron_a_in_HSE06_MHz": -782, "VASP's_error_percent": {"HSE06": 3, "r²SCAN": 4, "PBEsol": 3}}, "VASP's_error_in_b_in_HSE06_percent": 8}}, "¹⁷O": {"I": "5/2", "γ/2π_MHz/T": -5.774, "Q_barn": -0.0256, "natural_abundance_percent": 0.038, "tests_on_radicals": {"with s-like spin": {"all_electron_a_in_HSE06_MHz": -275, "VASP's_error_percent": {"HSE06": 3, "r²SCAN": 15, "PBEsol": 6}}, "with pure p spin": {"all_electron_a_in_HSE06_MHz": -58.8, "VASP's_error_percent": {"HSE06": 5, "r²SCAN": 69, "PBEsol": 19}}, "VASP's_error_in_b_in_HSE06_percent": 2}}, "¹⁷⁷Hf": {"I": "7/2", "γ/2π_MHz/T": 1.728, "Q_barn": 3.37, "natural_abundance_percent": 18.6, "tests_on_radicals": {"with pure d spin": "none", "with s-like spin": {"all_electron_a_in_HSE06_MHz": 511, "VASP's_error_percent": {"HSE06": 10, "r²SCAN": 10, "PBEsol": 12}}, "VASP's_error_in_b_in_HSE06_percent": -7}}, "⁹¹Zr": {"I": "5/2", "γ/2π_MHz/T": -3.975, "Q_barn": -0.176, "natural_abundance_percent": 11.22, "tests_on_radicals": {"with pure d spin": {"all_electron_a_in_HSE06_MHz": 241, "VASP's_error_percent": {"HSE06": 16, "r²SCAN": 58}}, "with s-like spin": {"all_electron_a_in_HSE06_MHz": -255, "VASP's_error_percent": {"HSE06": -12, "r²SCAN": -9, "PBEsol": -10}}, "VASP's_error_in_b_in_HSE06_percent": 0}}}, "about_the_shells": "No symmetry was imposed on the runs. The approximate point group has those of the crystal's operations that keep the nearby atoms within 0.07 Å (0.2 Å in a flexible network, if its bonds match), and the main spins and their couplings within 15%, in HSE06 or on a mesh if one was run. Spins and tensors are averaged over it, since the supercell and its k-point often have less symmetry than the defect. Where they split like nuclei by more than that, the group found is too low. A shell is the nuclei of one element that lie about as far from the defect's middle and whose principal values match within about 5% of the largest, by symmetry or by chance. Its values are their mean, and its place, neighbours and axis are those of one of them. Only the defect's own atoms, those with the most spin and the most strongly coupled are given, and none that lies nearly as close to the defect's image in the next cell. The values are for one frozen structure, whose spin can be gathered on fewer atoms than ESR finds. A real centre that hops or tunnels between like distortions shows their average, and one on another of the host's sites may differ.", "approximate_point_group": "C1", "shells": [{"nucleus": "⁸⁹Y", "count": 1, "role": "the defect's own", "place_Å": "1.32 1.20 -0.03", "from_the_nearest_atom_with_the_most_spin_Å": 2.4, "neighbours": "8 O at 2.15 to 3.05 Å", "spin_on_each_atom": {"HSE06": -0.002, "DD-PBE0": -0.002, "r²SCAN": -0.002, "PBEsol": -0.001}, "spin_in_its_sphere_in_HSE06": {"d": -0.003}, "isotropic_a_MHz": {"HSE06": 1.18, "DD-PBE0": 1.06, "r²SCAN": 1.12, "PBEsol": 0.84}, "axial_b_MHz": {"HSE06": -0.59, "DD-PBE0": -0.6, "r²SCAN": -0.61, "PBEsol": -0.6}, "principal_values_in_HSE06_MHz": [1.84, 1.71, 0.0], "axis_of_b_in_HSE06": "-0.11 0.54 0.83"}, {"nucleus": "⁸⁹Y", "count": 1, "role": "the defect's own", "place_Å": "-1.32 -1.20 0.03", "from_the_nearest_atom_with_the_most_spin_Å": 4.43, "neighbours": "7 O at 2.16 to 2.35 Å", "spin_on_each_atom": {"HSE06": 0.0, "DD-PBE0": 0.0, "r²SCAN": 0.0, "PBEsol": 0.001}, "isotropic_a_MHz": {"HSE06": -0.44, "DD-PBE0": -0.47, "r²SCAN": -0.7, "PBEsol": -0.66}, "axial_b_MHz": {"HSE06": -0.14, "DD-PBE0": -0.15, "r²SCAN": -0.17, "PBEsol": -0.18}, "principal_values_in_HSE06_MHz": [-0.72, -0.32, -0.27], "axis_of_b_in_HSE06": "0.77 0.42 0.49"}, {"nucleus": "¹⁷O", "count": 1, "role": "the one with the most spin in HSE06", "place_Å": "0.52 2.36 1.91", "neighbours": "2 Hf at 2.10 to 2.17 Å, 1 O at 2.38 Å and 1 Y at 2.40 Å", "spin_on_each_atom": {"HSE06": 0.686, "DD-PBE0": 0.657, "r²SCAN": 0.591, "PBEsol": 0.48}, "spin_in_its_sphere_in_HSE06": {"s": 0.011, "p": 0.568}, "isotropic_a_MHz": {"HSE06": -50.0, "DD-PBE0": -44.8, "r²SCAN": -79.1, "PBEsol": -24.7}, "core's_part_of_a_in_HSE06_MHz": 90.6, "axial_b_MHz": {"HSE06": -106, "DD-PBE0": -102, "r²SCAN": -92.2, "PBEsol": -72.7}, "principal_values_in_HSE06_MHz": [-262, 56.7, 55.3], "axis_of_b_in_HSE06": "0.82 -0.54 0.19", "quadrupole_coupling_eQVzz/h_MHz": {"HSE06": -11.8, "DD-PBE0": -11.2, "r²SCAN": -9.79, "PBEsol": -7.34}, "η_in_HSE06": 0.11}, {"nucleus": "¹⁷O", "count": 1, "place_Å": "-1.81 2.83 1.82", "from_the_nearest_atom_with_the_most_spin_Å": 2.38, "neighbours": "2 Hf at 2.05 to 2.25 Å and 1 Zr at 2.18 Å", "spin_on_each_atom": {"HSE06": 0.232, "DD-PBE0": 0.244, "r²SCAN": 0.252, "PBEsol": 0.251}, "spin_in_its_sphere_in_HSE06": {"s": 0.006, "p": 0.203}, "isotropic_a_MHz": {"HSE06": -34.9, "DD-PBE0": -32.4, "r²SCAN": -43.9, "PBEsol": -20.7}, "core's_part_of_a_in_HSE06_MHz": 32.9, "axial_b_MHz": {"HSE06": -38.4, "DD-PBE0": -40.1, "r²SCAN": -40.9, "PBEsol": -38.7}, "principal_values_in_HSE06_MHz": [-112, 3.81, 3.1], "axis_of_b_in_HSE06": "0.99 0.11 0.12", "quadrupole_coupling_eQVzz/h_MHz": {"HSE06": -3.69, "DD-PBE0": -3.85, "r²SCAN": -3.76, "PBEsol": -3.51}, "η_in_HSE06": 0.53}, {"nucleus": "¹⁷O", "count": 1, "place_Å": "3.19 2.80 1.77", "from_the_nearest_atom_with_the_most_spin_Å": 2.71, "neighbours": "2 Hf at 2.09 to 2.12 Å and 1 Zr at 2.22 Å", "spin_on_each_atom": {"HSE06": 0.051, "DD-PBE0": 0.055, "r²SCAN": 0.072, "PBEsol": 0.085}, "spin_in_its_sphere_in_HSE06": {"s": 0.001, "p": 0.046}, "isotropic_a_MHz": {"HSE06": -8.47, "DD-PBE0": -8.06, "r²SCAN": -12.2, "PBEsol": -6.21}, "core's_part_of_a_in_HSE06_MHz": 7.58, "axial_b_MHz": {"HSE06": -9.01, "DD-PBE0": -9.66, "r²SCAN": -12.0, "PBEsol": -13.3}, "principal_values_in_HSE06_MHz": [-26.5, 0.68, 0.41], "axis_of_b_in_HSE06": "0.90 0.43 0.08", "quadrupole_coupling_eQVzz/h_MHz": {"HSE06": 0.88, "DD-PBE0": 0.84, "r²SCAN": 0.81, "PBEsol": 0.85}, "η_in_HSE06": 0.64}, {"nucleus": "¹⁷⁷Hf", "count": 1, "place_Å": "1.65 4.01 2.57", "from_the_nearest_atom_with_the_most_spin_Å": 2.1, "neighbours": "7 O at 2.09 to 2.25 Å", "spin_on_each_atom": {"HSE06": -0.011, "DD-PBE0": -0.011, "r²SCAN": -0.012, "PBEsol": -0.009}, "spin_in_its_sphere_in_HSE06": {"s": -0.001, "p": -0.001, "d": -0.012}, "isotropic_a_MHz": {"HSE06": -19.9, "DD-PBE0": -18.8, "r²SCAN": -18.9, "PBEsol": -14.5}, "axial_b_MHz": {"HSE06": -0.68, "DD-PBE0": -0.63, "r²SCAN": -0.6, "PBEsol": -0.42}, "principal_values_in_HSE06_MHz": [-21.2, -19.4, -19.0], "axis_of_b_in_HSE06": "0.63 0.70 0.32"}, {"nucleus": "¹⁷⁷Hf", "count": 1, "place_Å": "-1.08 1.08 2.62", "from_the_nearest_atom_with_the_most_spin_Å": 2.17, "neighbours": "7 O at 2.05 to 2.21 Å", "spin_on_each_atom": {"HSE06": -0.016, "DD-PBE0": -0.015, "r²SCAN": -0.014, "PBEsol": -0.01}, "spin_in_its_sphere_in_HSE06": {"s": -0.001, "p": -0.001, "d": -0.016}, "isotropic_a_MHz": {"HSE06": -19.6, "DD-PBE0": -18.9, "r²SCAN": -18.5, "PBEsol": -14.6}, "axial_b_MHz": {"HSE06": 0.66, "DD-PBE0": 0.62, "r²SCAN": 0.56, "PBEsol": 0.41}, "principal_values_in_HSE06_MHz": [-20.9, -19.7, -18.3]}, {"nucleus": "⁹¹Zr", "count": 1, "place_Å": "-1.34 3.87 -0.03", "from_the_nearest_atom_with_the_most_spin_Å": 3.09, "neighbours": "7 O at 1.98 to 2.27 Å", "spin_on_each_atom": {"HSE06": -0.006, "DD-PBE0": -0.006, "r²SCAN": -0.005, "PBEsol": -0.004}, "spin_in_its_sphere_in_HSE06": {"s": -0.001, "d": -0.004}, "isotropic_a_MHz": {"HSE06": 2.77, "DD-PBE0": 2.45, "r²SCAN": 2.38, "PBEsol": 2.75}, "axial_b_MHz": {"HSE06": -0.23, "DD-PBE0": -0.27, "r²SCAN": -0.34, "PBEsol": -0.41}, "principal_values_in_HSE06_MHz": [3.09, 2.91, 2.3], "axis_of_b_in_HSE06": "0.18 -0.11 0.98", "quadrupole_coupling_eQVzz/h_MHz": {"HSE06": 26.6, "DD-PBE0": 26.8, "r²SCAN": 26.6, "PBEsol": 26.9}, "η_in_HSE06": 0.65}], "agreement_between_methods": {"about": "Each is against HSE06. The overlap is 1 − Σ|s − s′|/Σ(|s| + |s′|) over all atoms, and is 1 where their spins are the same. The counts and the mean are over the shells above that have a principal value of 5 MHz or more in HSE06, and the mean is of the changes' sizes, in the principal value whose axis lies nearest to that of HSE06's largest. DD-PBE0 has nearly HSE06's share of exact exchange in this host, so their agreement is little test.", "DD-PBE0": {"overlap_of_the_atoms'_spins": 0.97, "shells_with_the_same_sign_of_a": "5 of 5", "same_strongest_shell": true, "mean_change_in_the_largest_principal_value_percent": 4}, "r²SCAN": {"overlap_of_the_atoms'_spins": 0.91, "shells_with_the_same_sign_of_a": "5 of 5", "same_strongest_shell": true, "mean_change_in_the_largest_principal_value_percent": 12}, "PBEsol": {"overlap_of_the_atoms'_spins": 0.8, "shells_with_the_same_sign_of_a": "5 of 5", "same_strongest_shell": true, "mean_change_in_the_largest_principal_value_percent": 25}}, "host_crystal": {"space_group": "Pc", "primitive_cell_Å": ["0.0000 5.0511 0.0000", "-0.0077 0.0000 5.0781", "5.2654 0.0000 -0.0080"], "supercell_matrix": [[-2, 1, -1], [1, -2, -1], [-1, -2, 1]], "nearest_image_Å": 12.5}, "run_times": ["a rough start in PBEsol or PBEsol+U, an HSE06 relaxation, and the couplings in HSE06 and then in the three other methods, in VASP (144 atoms): 9,815 s on 16 vCPUs (AMD EPYC)."]}